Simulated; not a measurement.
{"material": "amorphous Tm₀.₈Y₀.₂O₁.₅ on monolayer WS₂", "family": "amorphous insulators on monolayer channels", "design": {"channel": "WS2", "host": "Tm", "guest": "Y", "share": 0.2, "nitrogen": 0}, "what": "one periodic stack of amorphous Tm₀.₈Y₀.₂O₁.₅ and monolayer WS₂, with two interfaces", "formula": "Tm35W12Y9H8O70S24", "method": "A stack is periodic, with one perfect trigonal prismatic sheet of 12 formula units between the two faces of a film of the insulator. The film was melted and quenched alone by the learned potential PET-MAD, with every mass set to 25 u, and four hydrogens on each face, which extra anions balance (two H₂O in an oxide). Restraints kept it within 21 Å, the anions apart, and each hydrogen on an anion near its face. That potential, with D3's dispersion, laid the sheet on the film and set the stack's height. Then r²SCAN+rVV10 relaxed its atoms for up to about eight steps at Γ, and r²SCAN at one other k-point lined up the sheet and the film's middle by the potentials at their atoms. The insulator's edges are medians over 6 cells of the glass alone, which PET-MAD quenched and r²SCAN relaxed. They are from PBE0 with 1/ε∞ of exact exchange, in one snapshot of PET-MAD's zero-point and 300 K vibrations. The sheet is cut from the 2H crystal, as r²SCAN+rVV10 relaxes that. Its edges are the free sheet's in HSE06, each moved as spin–orbit coupling moves r²SCAN's. The code is our DFT code, but for the crystal, the spin–orbit shifts and the glass's ε∞, which are VASP's.", "check_against_measurements": {"summary": "This method failed its check, against 20 barriers for holes by photoemission on MoS₂ and WS₂ of one or more layers. A change of insulator was 1.31 eV off (root mean square), where 0.5 was allowed and predicting no change gives 1.28. The values were 1.0 eV off, and the worst, one each of TiO₂ and ZnO, 2.5 eV. Three changes of channel on silica were 0.95 eV off, against 0.57. Six conduction edges by internal photoemission were from 0.4 eV too low to 1.4 eV too high. These figures are from before hydrogen was tethered to the anions in the melt. The channel's gap, which the barrier for electrons subtracts, is unchecked, as are the density, the permittivity and the bonds.", "properties": {}}, "known_limit": "Where our DFT code holds a lanthanide's 4f shell in the core, it uses pslibrary's PAW files with an added f projector. That projector was set by agreement with VASP, so a repeat in VASP isn't wholly independent.", "caveats": ["The barriers rest on the dipoles of the film's faces, which the potential and the assumed amount of hydrogen set, and the standard errors leave that out. The potential feels no long-range field, and nothing keeps a film unpolarised. So a stack's barriers are for the film's middle, between faces whose own can differ by 2 eV. An insulator that is grown on a sheet may meet it quite differently, and its screening of the sheet's gap isn't included.", "A stack has a gap if r²SCAN gives it over 0.3 eV at its one k-point. The others are averaged in, and the mean is unsound if they are the majority.", "The learned potential treated Tm as Lu. DFT has Tm with its 4f shell in the core, so the edges leave out any 4f levels.", "By our own rule, a cell is partly crystallised if its cations' strongest Bragg peak is over half a perfect crystal's. Glassy ones have 0.15 to 0.4 of it, and some lie between.", "The hybrid's gaps of these glasses can miss those of real films by about 2 eV either way. Silica's is 9.9 eV against a measured 8.9 (Afanas'ev and Stesmans, 2000).", "The quick quench leaves defects in some films, such as molecules of water, or silicon with under four anions."], "this_stack": {"electron_barrier_ev": 3.055, "hole_barrier_ev": 0.554, "r2scan_gap_at_one_k_point_ev": 1.389}, "mean_of_all_stacks": {"electron_barrier_ev": 3.063, "hole_barrier_ev": 0.546, "percent_with_a_gap": 100.0}, "partly_crystallised": false, "strongest_bragg_peak_of_the_cations": 0.199, "closest_pair_across_without_hydrogen": {"atoms": "S–O", "angstrom": 2.78}, "hydrogens_on_no_anion": 0, "oxygens_with_two_or_more_hydrogens": 0, "quench_ps": 15.9, "structure_from_learned_potential": {"lattice_angstrom": [[10.97, 0.0, 0.0], [-5.485, 9.5, 0.0], [0.0, 0.0, 24.156]], "sites_fractional": [["W", 0.1775, 0.6477, 0.0642], ["S", 0.8459, 0.3153, 0.9978], ["S", 0.844, 0.312, 0.1279], ["W", 0.3448, 0.9794, 0.0647], ["S", 0.0104, 0.6476, 0.9999], ["S", 0.0093, 0.6459, 0.1288], ["W", 0.1785, 0.1463, 0.0647], ["S", 0.8434, 0.8114, 0.0002], ["S", 0.8419, 0.8133, 0.1294], ["W", 0.3445, 0.482, 0.0642], ["S", 0.0115, 0.1455, 0.9991], ["S", 0.0091, 0.1455, 0.1266], ["W", 0.5098, 0.8129, 0.064], ["S", 0.1782, 0.4814, 0.999], ["S", 0.176, 0.4801, 0.1277], ["W", 0.512, 0.3137, 0.064], ["S", 0.1767, 0.9771, 0.0015], ["S", 0.1781, 0.9805, 0.1296], ["W", 0.6757, 0.6462, 0.0643], ["S", 0.3454, 0.3151, 0.0006], ["S", 0.3454, 0.3154, 0.1288], ["W", 0.8421, 0.9782, 0.0635], ["S", 0.5099, 0.6461, 0.9989], ["S", 0.5099, 0.6479, 0.1291], ["W", 0.6796, 0.1471, 0.0618], ["S", 0.3434, 0.8136, 0.9995], ["S", 0.3441, 0.8139, 0.1295], ["W", 0.8434, 0.4791, 0.0638], ["S", 0.5088, 0.1463, 0.9983], ["S", 0.5159, 0.1471, 0.1265], ["W", 0.0092, 0.8127, 0.0653], ["S", 0.6768, 0.4802, 0.9992], ["S", 0.6769, 0.48, 0.1288], ["W", 0.0104, 0.3139, 0.063], ["S", 0.6766, 0.9776, 0.9982], ["S", 0.6774, 0.9817, 0.1279], ["O", 0.8538, 0.0214, 0.7878], ["Tm", 0.9923, 0.6546, 0.7293], ["O", 0.3875, 0.7148, 0.3522], ["Tm", 0.9757, 0.5879, 0.4198], ["O", 0.0017, 0.8584, 0.2838], ["Tm", 0.0543, 0.3692, 0.6194], ["Tm", 0.7326, 0.6773, 0.6709], ["O", 0.7492, 0.1969, 0.3061], ["O", 0.8259, 0.5621, 0.351], ["O", 0.6801, 0.8391, 0.6906], ["Tm", 0.194, 0.2037, 0.5082], ["O", 0.602, 0.9199, 0.2766], ["O", 0.5575, 0.0284, 0.395], ["O", 0.5042, 0.3202, 0.815], ["O", 0.1113, 0.3064, 0.2353], ["O", 0.3973, 0.7683, 0.6955], ["O", 0.2565, 0.4016, 0.6493], ["Tm", 0.185, 0.2372, 0.7141], ["Tm", 0.7181, 0.0129, 0.3515], ["O", 0.3604, 0.7088, 0.5782], ["Y", 0.9768, 0.3198, 0.2948], ["O", 0.2635, 0.127, 0.5819], ["O", 0.5356, 0.5833, 0.6248], ["Tm", 0.4132, 0.3476, 0.6106], ["O", 0.1295, 0.7763, 0.5653], ["O", 0.6172, 0.5852, 0.258], ["Tm", 0.5675, 0.8786, 0.6247], ["Tm", 0.0466, 0.4188, 0.778], ["Tm", 0.8679, 0.7681, 0.508], ["Y", 0.6797, 0.2277, 0.6219], ["Tm", 0.2205, 0.0387, 0.2784], ["O", 0.8768, 0.572, 0.5049], ["Y", 0.8302, 0.6178, 0.2645], ["Tm", 0.0188, 0.0997, 0.8479], ["Y", 0.7027, 0.3503, 0.4926], ["Tm", 0.6935, 0.3318, 0.352], ["O", 0.2693, 0.438, 0.7643], ["O", 0.2882, 0.2723, 0.2929], ["O", 0.6518, 0.6148, 0.8596], ["O", 0.505, 0.7107, 0.8008], ["O", 0.5647, 0.3051, 0.571], ["O", 0.3762, 0.9824, 0.7861], ["O", 0.6513, 0.8637, 0.5478], ["O", 0.4492, 0.9978, 0.6229], ["Tm", 0.3352, 0.9749, 0.3988], ["Tm", 0.4121, 0.5774, 0.6972], ["Tm", 0.3869, 0.0558, 0.7011], ["Tm", 0.9884, 0.2858, 0.4353], ["O", 0.7869, 0.5091, 0.6699], ["O", 0.3416, 0.1458, 0.4648], ["O", 0.1798, 0.7568, 0.4042], ["O", 0.8731, 0.7479, 0.6018], ["Tm", 0.4932, 0.3539, 0.2508], ["O", 0.1665, 0.873, 0.6819], ["O", 0.8621, 0.7411, 0.746], ["O", 0.1955, 0.0495, 0.3667], ["Tm", 0.8481, 0.0669, 0.5424], ["O", 0.9192, 0.7715, 0.4246], ["O", 0.7639, 0.0827, 0.6256], ["Tm", 0.8485, 0.055, 0.7024], ["Tm", 0.676, 0.6145, 0.399], ["Tm", 0.4591, 0.491, 0.8143], ["Y", 0.9641, 0.9331, 0.3629], ["O", 0.8737, 0.4567, 0.7728], ["O", 0.7209, 0.8122, 0.3556], ["O", 0.1093, 0.5131, 0.4671], ["O", 0.997, 0.2849, 0.7058], ["Tm", 0.0765, 0.9449, 0.6123], ["Tm", 0.7407, 0.7952, 0.7996], ["Tm", 0.9245, 0.5794, 0.5938], ["O", 0.0094, 0.5453, 0.2563], ["O", 0.632, 0.1257, 0.5251], ["O", 0.3215, 0.9249, 0.3024], ["Tm", 0.3676, 0.7858, 0.7806], ["O", 0.1978, 0.3094, 0.4303], ["Y", 0.4924, 0.6244, 0.5349], ["O", 0.1735, 0.1277, 0.7892], ["O", 0.1555, 0.6433, 0.7772], ["O", 0.6942, 0.3848, 0.2614], ["O", 0.3939, 0.1388, 0.222], ["O", 0.4179, 0.7023, 0.4674], ["O", 0.371, 0.2349, 0.6912], ["Tm", 0.3373, 0.1253, 0.8306], ["O", 0.8869, 0.8858, 0.8709], ["O", 0.6001, 0.3877, 0.4219], ["O", 0.8727, 0.3697, 0.5809], ["O", 0.4784, 0.2118, 0.3277], ["O", 0.0323, 0.3074, 0.8552], ["Y", 0.3665, 0.2834, 0.388], ["Tm", 0.5276, 0.7036, 0.2952], ["O", 0.3574, 0.3993, 0.5349], ["O", 0.9924, 0.9877, 0.5335], ["Y", 0.2128, 0.6938, 0.31], ["O", 0.8335, 0.3502, 0.4225], ["O", 0.5685, 0.5362, 0.7373], ["Tm", 0.6651, 0.3897, 0.7471], ["O", 0.0226, 0.0609, 0.6665], ["O", 0.0926, 0.4742, 0.3578], ["Tm", 0.2404, 0.7118, 0.5025], ["O", 0.0725, 0.5683, 0.6533], ["O", 0.0389, 0.2624, 0.5388], ["O", 0.6622, 0.6504, 0.483], ["O", 0.4615, 0.5157, 0.3702], ["O", 0.811, 0.0641, 0.4557], ["O", 0.2096, 0.1327, 0.8952], ["O", 0.9477, 0.1428, 0.3533], ["O", 0.611, 0.1986, 0.7078], ["Y", 0.5319, 0.0738, 0.2648], ["Tm", 0.2946, 0.5444, 0.4069], ["Tm", 0.411, 0.0848, 0.5387], ["O", 0.3266, 0.6281, 0.2489], ["Tm", 0.2486, 0.7652, 0.6342], ["O", 0.3746, 0.9231, 0.484], ["Tm", 0.5766, 0.941, 0.4717], ["H", 0.0303, 0.5472, 0.2174], ["H", 0.0873, 0.2428, 0.2045], ["H", 0.2219, 0.2952, 0.2732], ["H", 0.2874, 0.5645, 0.2183], ["H", 0.2157, 0.1266, 0.9345], ["H", 0.8716, 0.8335, 0.9046], ["H", 0.6991, 0.5743, 0.8791], ["H", 0.0059, 0.3353, 0.8889]]}, "structure_after_r2scan": {"lattice_angstrom": [[10.97, 0.0, 0.0], [-5.485, 9.5, 0.0], [0.0, 0.0, 24.156]], "sites_fractional": [["W", 0.2184, 0.6393, 0.0627], ["S", 0.884, 0.3055, 0.9981], ["S", 0.8843, 0.3048, 0.1284], ["W", 0.385, 0.9717, 0.0647], ["S", 0.0498, 0.6385, 0.9985], ["S", 0.0516, 0.638, 0.1279], ["W", 0.2178, 0.1379, 0.0642], ["S", 0.8834, 0.8036, 0.9993], ["S", 0.882, 0.803, 0.1294], ["W", 0.3845, 0.4732, 0.0624], ["S", 0.0482, 0.1371, 0.9995], ["S", 0.0495, 0.137, 0.1276], ["W", 0.5505, 0.8053, 0.0632], ["S", 0.2173, 0.4722, 0.9973], ["S", 0.2182, 0.4732, 0.1269], ["W", 0.5512, 0.3051, 0.0645], ["S", 0.2181, 0.9693, 0.0005], ["S", 0.217, 0.9712, 0.1296], ["W", 0.7157, 0.6376, 0.0636], ["S", 0.3851, 0.3044, 0.999], ["S", 0.3844, 0.3079, 0.1285], ["W", 0.8819, 0.9696, 0.0638], ["S", 0.5513, 0.6395, 0.9978], ["S", 0.5492, 0.6387, 0.1284], ["W", 0.7179, 0.1381, 0.063], ["S", 0.3849, 0.8067, 0.9983], ["S", 0.3841, 0.8041, 0.1291], ["W", 0.8834, 0.4711, 0.0634], ["S", 0.55, 0.1384, 0.999], ["S", 0.5531, 0.1382, 0.1291], ["W", 0.0498, 0.8044, 0.0641], ["S", 0.7162, 0.4709, 0.9987], ["S", 0.7183, 0.4731, 0.129], ["W", 0.0509, 0.3059, 0.0631], ["S", 0.7175, 0.9712, 0.9981], ["S", 0.7164, 0.9713, 0.1287], ["O", 0.8414, 0.0265, 0.7897], ["Tm", 0.9827, 0.661, 0.7296], ["O", 0.3804, 0.7196, 0.3508], ["Tm", 0.963, 0.5949, 0.4207], ["O", 0.9946, 0.8577, 0.2825], ["Tm", 0.0455, 0.3751, 0.6195], ["Tm", 0.7207, 0.6823, 0.6711], ["O", 0.7409, 0.1977, 0.3063], ["O", 0.8108, 0.5619, 0.3521], ["O", 0.6674, 0.843, 0.6946], ["Tm", 0.1832, 0.2073, 0.5089], ["O", 0.5922, 0.9206, 0.274], ["O", 0.5491, 0.0363, 0.3928], ["O", 0.494, 0.3268, 0.8163], ["O", 0.0985, 0.3223, 0.231], ["O", 0.3864, 0.7777, 0.6981], ["O", 0.2465, 0.4058, 0.6501], ["Tm", 0.1748, 0.243, 0.715], ["Tm", 0.7099, 0.0134, 0.3512], ["O", 0.351, 0.7147, 0.579], ["Y", 0.967, 0.3201, 0.2972], ["O", 0.2544, 0.1327, 0.5833], ["O", 0.5241, 0.592, 0.6254], ["Tm", 0.4056, 0.3527, 0.6121], ["O", 0.1198, 0.7835, 0.5662], ["O", 0.6086, 0.5865, 0.2508], ["Tm", 0.5579, 0.8803, 0.625], ["Tm", 0.0354, 0.4237, 0.7789], ["Tm", 0.8493, 0.7752, 0.509], ["Y", 0.6694, 0.232, 0.622], ["Tm", 0.2113, 0.0386, 0.277], ["O", 0.8623, 0.5776, 0.5053], ["Y", 0.8209, 0.6182, 0.2664], ["Tm", 0.0027, 0.1005, 0.8497], ["Y", 0.69, 0.3547, 0.493], ["Tm", 0.6797, 0.3283, 0.3536], ["O", 0.2561, 0.4469, 0.7649], ["O", 0.27, 0.2686, 0.2879], ["O", 0.6451, 0.6146, 0.8583], ["O", 0.4925, 0.7149, 0.8053], ["O", 0.5534, 0.3072, 0.5709], ["O", 0.3663, 0.9889, 0.7868], ["O", 0.6449, 0.8657, 0.5473], ["O", 0.4394, 0.0014, 0.6229], ["Tm", 0.3251, 0.9783, 0.3981], ["Tm", 0.3991, 0.5849, 0.6975], ["Tm", 0.3788, 0.0601, 0.7013], ["Tm", 0.9802, 0.2938, 0.4377], ["O", 0.7719, 0.5119, 0.6697], ["O", 0.3265, 0.1473, 0.4643], ["O", 0.1683, 0.7592, 0.4013], ["O", 0.8623, 0.7533, 0.6022], ["Tm", 0.4843, 0.3548, 0.252], ["O", 0.1547, 0.8781, 0.6833], ["O", 0.8493, 0.7428, 0.7468], ["O", 0.1842, 0.051, 0.3643], ["Tm", 0.8348, 0.0755, 0.5421], ["O", 0.9055, 0.7753, 0.4256], ["O", 0.7514, 0.0852, 0.626], ["Tm", 0.8366, 0.063, 0.7039], ["Tm", 0.6617, 0.6135, 0.3991], ["Tm", 0.4446, 0.4946, 0.8149], ["Y", 0.9546, 0.9339, 0.3623], ["O", 0.8616, 0.4616, 0.7731], ["O", 0.7108, 0.8095, 0.352], ["O", 0.0993, 0.5199, 0.4665], ["O", 0.9877, 0.2916, 0.7062], ["Tm", 0.065, 0.9511, 0.6133], ["Tm", 0.7243, 0.7976, 0.7982], ["Tm", 0.9131, 0.5841, 0.5936], ["O", 0.9965, 0.5486, 0.2577], ["O", 0.6227, 0.1278, 0.5255], ["O", 0.3127, 0.9266, 0.3009], ["Tm", 0.3551, 0.7902, 0.7836], ["O", 0.1893, 0.3158, 0.4301], ["Y", 0.4784, 0.6266, 0.5352], ["O", 0.1641, 0.1432, 0.7926], ["O", 0.1419, 0.6487, 0.7799], ["O", 0.6845, 0.3854, 0.2632], ["O", 0.3917, 0.1412, 0.2173], ["O", 0.4072, 0.7071, 0.4676], ["O", 0.3638, 0.2416, 0.694], ["Tm", 0.3262, 0.1302, 0.8308], ["O", 0.8644, 0.8879, 0.8732], ["O", 0.5837, 0.3862, 0.4218], ["O", 0.8617, 0.3731, 0.5808], ["O", 0.4621, 0.2113, 0.326], ["O", 0.017, 0.3092, 0.8575], ["Y", 0.3512, 0.2833, 0.3873], ["Tm", 0.5171, 0.7026, 0.2932], ["O", 0.3459, 0.402, 0.537], ["O", 0.9819, 0.9962, 0.5351], ["Y", 0.2022, 0.697, 0.3105], ["O", 0.8237, 0.3566, 0.4234], ["O", 0.5553, 0.5441, 0.7385], ["Tm", 0.6528, 0.3946, 0.7467], ["O", 0.0118, 0.0672, 0.6684], ["O", 0.0855, 0.477, 0.3578], ["Tm", 0.2298, 0.7169, 0.5033], ["O", 0.0611, 0.5723, 0.6539], ["O", 0.0271, 0.2701, 0.536], ["O", 0.6443, 0.6475, 0.4828], ["O", 0.4506, 0.5155, 0.3644], ["O", 0.7991, 0.0659, 0.4539], ["O", 0.1886, 0.1123, 0.8972], ["O", 0.9396, 0.1417, 0.3513], ["O", 0.6029, 0.2024, 0.7086], ["Y", 0.5232, 0.074, 0.2662], ["Tm", 0.2862, 0.5496, 0.4061], ["Tm", 0.3987, 0.086, 0.539], ["O", 0.3124, 0.6266, 0.2458], ["Tm", 0.2382, 0.7715, 0.6351], ["O", 0.3644, 0.9272, 0.4824], ["Tm", 0.5662, 0.9443, 0.4708], ["H", 0.0248, 0.5465, 0.2201], ["H", 0.0682, 0.2424, 0.2068], ["H", 0.2085, 0.2983, 0.2697], ["H", 0.2571, 0.5347, 0.2293], ["H", 0.1878, 0.0843, 0.9347], ["H", 0.8537, 0.8185, 0.8999], ["H", 0.6924, 0.5636, 0.8679], ["H", 0.9809, 0.3332, 0.8895]]}, "definitions": "The barrier for holes is the channel's valence edge less the insulator's, and that for electrons is the insulator's conduction edge less the channel's. By our own rule, the glass's valence edge passes over one filled level for every 20 anions, which in oxides usually puts it 0.2 to 0.7 eV under the highest, and with nitrogen can put it further. Its conduction edge passes over up to as many empty levels that are spread over fewer than ten atoms.", "run_times": ["r²SCAN and HSE06 on the channel in our DFT code, 2 runs (3 to 12 atoms): 22 to 28 s each on 16 vCPUs (AMD EPYC, Intel Xeon).", "melt, quench and vibrations of the glass with PET-MAD, 6 runs (100 atoms): 1,908 to 2,593 s each on 4 vCPUs (AMD EPYC).", "r²SCAN relaxation of the glass in our DFT code, 6 runs (100 atoms): 196 to 420 s each on 16 vCPUs (AMD EPYC).", "levels of the glass in our DFT code, once with HSE06 and twice with dielectric-dependent PBE0, 6 runs (100 atoms): 284 to 430 s each on 16 vCPUs (AMD EPYC, Intel Xeon).", "melt and quench of the film with PET-MAD, 16 runs (122 atoms): 1,305 to 2,441 s each on 4 vCPUs (AMD EPYC).", "relaxation of the sheet on the film with PET-MAD and D3, 16 runs (158 atoms): 362 to 677 s each on 4 vCPUs (AMD EPYC, Intel Xeon).", "r²SCAN+rVV10 relaxation of the stack in our DFT code, 16 runs (158 atoms): 66 to 183 s each on 16 vCPUs (AMD EPYC, Intel Xeon)."]}